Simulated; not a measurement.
{"property": "binding energies and charge levels of a defect pair", "host": "bixbyite In₂O₃", "formula": "In2O3", "space_group": "Ia-3", "defect": "Ge on a site of In next to Zr on a site of In", "symbol": "Ge_In–Zr_In", "method": "The defects' values and the gaps are calculated by DFT, and not measured. The main ones are the hybrid HSE06's, with PBE0's and r²SCAN's beside them where those were obtained. The program is the DFT code, a plane-wave PAW code, at 420 eV, with one mean-value k-point in each supercell. In every functional the cell is held at r²SCAN's lattice, and the host's sites and the distances between them are r²SCAN's. At each charge r²SCAN relaxed many starts in the small cell (sites, bonds made or broken, spins and random moves), and the best of those in the main cell. HSE06 then relaxed the best few at the charges that might be stable, with further starts where a carrier might settle on one atom. PBE0, whose gap is wider, relaxed HSE06's lowest states again. Charged cells have Kumagai and Oba's correction (Phys. Rev. B 89, 195205), by our own code, with the static permittivity. Band edges are the perfect crystal's in the same functional, a hybrid's from a coarse mesh plus r²SCAN's change to a fine one, and they aren't shifted to the measured gap. As a check of the size, r²SCAN's lowest structures were relaxed again in the large cell. There is no spin–orbit coupling, dispersion term or vibrational energy. Each run's spin is collinear and fixed. Open shells with no net spin were tried only on dangling bonds in a covalent crystal, or where some moments had turned over by themselves. Holes on separate anions were mostly tried only with parallel spins, so their net spin is undecided.", "known_error": "Against 60 measured levels of pairs, most of them in Si and none a deep one in an oxide, this method's HSE06 missed by 0.09 eV on average and by at most 0.42, so close levels or spins may be in the wrong order, and 14 of the 60 came out metastable or at or beyond a band's edge. Against 18 measured binding energies HSE06 missed by 0.21 eV on average and by at most 0.74, nearly always binding too strongly. Other functionals' values weren't checked against measurements. Levels in wide-gap oxides and nitrides are probably less sure, since they move with the share of exact exchange. The large cell moved about 95% of r²SCAN's levels and bindings by 0.09 eV or less, though it tends to move a layered host's further. Searching 61 defects again, with three times the random moves, found a lower state in HSE06 for 5 of them, by 0.2 to 0.5 eV, and at 7 of 183 stable charges.", "definitions": "The two parts are nearest neighbours of their kinds of site, and an interstitial lies beside its partner or on an atom beside it. A binding energy is the separate parts' energy less the pair's, so it's positive where they attract. At a fixed charge the parts share it in the cheapest way that their counted states allow, which may leave a hole (h⁺) or an electron (e⁻) to the crystal. At a given Fermi level each has its own stable charge, and electrons come and go at that level. A neutral defect is the lowest of its neutral state and its charged ones with their carriers given to the crystal, at the band's edge or self-trapped. Each charge has the lowest sites, shape and spin that were found for it, so a level may join states on unlike sites. Levels are thermodynamic. Stable charges, structures and unlabelled values are HSE06's. A level at or just beyond an edge is of a localised state, and may lie inside the real gap, above all where HSE06's is too narrow. Another functional's values are for the same charges, from its own valence band, and may lie outside its own gap. They're left out where no such state was obtained in it, or its lowest isn't counted. A state isn't counted if a carrier has over 30% of its weight spread on the far half of the atoms, so shallow, hydrogen-like levels are missing, and such a donor or acceptor shows as charged across the gap. Nor is one in which the host breaks down at an extreme charge, by joining its anions with more holes than the parts bring or by further atoms leaving their sites, though most that have a milder charge's shape do count, as do most pairs with v_O at +2. Such states weren't searched in full. A state's energy is its cell's less the perfect cell's, with its electrons exchanged at the valence band's top and no reservoir for its atoms. Its nearest atoms are in Å from its middle. An atom's moment is the spin in its share of the cell, which can be a neighbour's dangling bond's. A small v is a vacancy.", "band_gap_eV": {"HSE06": 2.6, "PBE0": 3.3, "r2SCAN": 1.66}, "binding_energies": {"at_fixed_charge": [{"reaction": "Ge_In(+1) + Zr_In(+1) → Ge_In–Zr_In(+2)", "binding_eV": {"HSE06": -0.29, "PBE0": -0.29, "r2SCAN": -0.29, "r2SCAN_in_the_large_cell": -0.3}}], "by_fermi_level_in_HSE06": [{"fermi_level": "the host's own trapped hole's", "reaction": "Ge_In(+1) + Zr_In(+1) → Ge_In–Zr_In(+2)", "binding_eV": {"HSE06": -0.29}}, {"fermi_level": "mid-gap", "reaction": "Ge_In(+1) + Zr_In(+1) → Ge_In–Zr_In(+2)", "binding_eV": {"HSE06": -0.29}}, {"fermi_level": "the conduction band's bottom", "reaction": "Ge_In(+1) + Zr_In(+1) → Ge_In–Zr_In(+2)", "binding_eV": {"HSE06": -0.29}}], "between_neutral_defects_in_HSE06": {"binding_eV": {"HSE06": -0.29}, "with_their_carriers_in_the_crystal": ["Ge_In–Zr_In(+2)", "Ge_In(+1)", "Zr_In(+1)"]}}, "stable_charges_in_HSE06": [2], "charge_transition_levels": [], "parts_alone": {"Ge_In": {"stable_charges_in_HSE06": [1], "charge_transition_levels": []}, "Zr_In": {"stable_charges_in_HSE06": [1], "charge_transition_levels": []}}, "states": [{"method": "HSE06", "charge": 2, "stable_for_fermi_levels_eV": [0.0, 2.6], "net_spin_μB": 0, "structure": "One Ge lies on a 6-fold site of In, with 6 O at 1.94 to 1.99 Å. One Zr lies on a 6-fold site of In, with 6 O at 2.06 to 2.17 Å. Those two atoms are 3.83 Å apart.", "energy_eV": {"HSE06": 2711.564}, "of_which_Kumagai_Oba_correction_eV": 0.492, "nearest_atoms": ["Ge -0.01 -1.26 -1.44", "Zr 0.01 1.26 1.44", "O 0.77 -2.53 -2.68", "O -1.28 -0.46 -2.67", "O -1.29 -2.49 -0.63", "O 1.25 -0.01 -2.23", "O 1.24 -2.05 -0.16", "O -0.74 0.04 -0.14", "O 0.88 2.36 -0.06", "O 1.27 -0.24 2.17", "O -1.29 2.76 2.14", "O 1.39 2.43 2.63", "O -1.43 0.10 2.58"], "next_state_found": {"method": "HSE06", "higher_by_eV": {"HSE06": 0.11}, "net_spin_μB": 0, "structure": "One Ge lies on a 6-fold site of In, with 6 O at 1.92 to 2.02 Å. One Zr lies on a 6-fold site of In, with 6 O at 2.06 to 2.23 Å. Those two atoms are 3.31 Å apart."}}], "search": {"charges_tried": [0, 1, 2], "r2SCAN_relaxations_in_the_small_cell": 166, "r2SCAN_relaxations_in_the_main_cell": 7, "HSE06_relaxations": 3}, "host_crystal": {"lattice": "relaxed in r²SCAN", "primitive_cell_Å": ["5.0785 5.0785 5.0785", "5.0785 -5.0785 -5.0785", "-5.0785 5.0785 -5.0785"], "atoms_Å": ["In 0.0000 0.0000 0.0000", "In 0.0000 5.0785 0.0000", "In 0.0000 0.0000 -5.0785", "In 5.0785 0.0000 0.0000", "In -2.1945 5.0785 -2.5393", "In 7.2731 0.0000 -2.5393", "In 2.1945 0.0000 -2.5393", "In 2.8840 5.0785 -2.5393", "In 2.5393 2.8840 0.0000", "In 2.5393 2.1945 -5.0785", "In 7.6178 2.1945 0.0000", "In -2.5393 2.8840 -5.0785", "In 0.0000 2.5393 -7.2731", "In 5.0785 2.5393 2.1945", "In 5.0785 2.5393 -2.8840", "In 0.0000 2.5393 -2.1945", "O 0.9685 1.4232 -3.7361", "O 4.1100 3.6553 -1.3424", "O -0.9685 3.6553 -3.7361", "O 6.0471 1.4232 -1.3424", "O 0.9685 8.7339 -1.3424", "O 4.1100 -3.6553 -3.7361", "O -0.9685 6.5017 -1.3424", "O 6.0471 -1.4232 -3.7361", "O 1.3424 6.0471 -3.6553", "O 3.7361 -0.9685 -1.4232", "O 1.3424 4.1100 -1.4232", "O 3.7361 0.9685 -3.6553", "O 3.7361 6.0471 3.6553", "O 1.3424 -0.9685 -8.7339", "O 3.7361 4.1100 1.4232", "O 1.3424 0.9685 -6.5017", "O 1.4232 6.4210 0.9685", "O 3.6553 -1.3424 -6.0471", "O 3.6553 6.4210 -0.9685", "O 1.4232 -1.3424 -4.1100", "O 3.6553 3.7361 -4.1100", "O 1.4232 1.3424 -0.9685", "O 1.4232 3.7361 -6.0471", "O 3.6553 1.3424 0.9685"], "static_permittivity_in_r2SCAN_xx_yy_zz": [10.5, 10.5, 10.5], "supercells": {"small": {"atoms": 80, "nearest_image_Å": 10.2}, "main": {"atoms": 160, "nearest_image_Å": 14.4, "matrix": [[-1, 1, 0], [-1, -1, -2], [-1, -2, -1]], "k_point": [-0.02, 0.52, -0.25]}, "large": {"atoms": 320, "nearest_image_Å": 17.6}}}, "notes_on_the_results": {"notes_with_values_in_HSE06_unless_they_name_another_method": ["In HSE06 the host traps a hole by itself, 0.11 eV from the band's edge, so a further one that a defect holds no more than 0.05 eV deeper isn't counted."]}, "run_times": ["search of many r²SCAN relaxations, four at a time, in the small cell, 7 runs (80 atoms): 515 to 1,494 s each on 16 vCPUs (AMD EPYC).", "r²SCAN relaxation, in the main cell, 8 runs: 64 to 160 s each on 8 vCPUs (AMD EPYC).", "HSE06 band edges, in the primitive cell (40 atoms): 15 s on 32 vCPUs (AMD EPYC).", "r²SCAN band edges, in the primitive cell, 2 runs (40 atoms): 7 to 12 s each on 32 vCPUs (AMD EPYC).", "HSE06 relaxation, in the main cell, 4 runs: 6 to 8 s each on one H100.", "r²SCAN relaxation, in the large cell: 54 s on 32 vCPUs (AMD EPYC).", "r²SCAN relaxation, in the large cell: 6 s on one H100.", "PBE0 relaxation, in the main cell, 2 runs: 7 s each on one H100.", "PBE0 band edges, in the primitive cell (40 atoms): 12 s on 32 vCPUs (AMD EPYC)."]}